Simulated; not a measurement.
{"formula": "Ti2FeAu", "space_group": "P4/mmm", "property": "Bader charges", "method": {"name": "r²SCAN, with Bader's analysis of the density", "program": "our DFT code", "known_error": "In our tests on over 100 crystals, our DFT code's and VASP's mean charges of an element differed by 0.01 e in the median, and by about 0.3 e at most, in perchlorates, where our DFT code's match a calculation with all the electrons."}, "notes": ["A Bader charge is not an oxidation state: in a salt it's usually smaller, and in an alloy it also counts how the atoms share the space.", "Our own script averages the atoms' charges, and gives any maximum of the density on a bond between two like atoms of a non-metal or metalloid to those atoms.", "Electrons between the atoms, as in an electride, count as an atom's unless the density has a maximum there.", "The values leave out spin–orbit coupling.", "The remaining notes are on the crystal's structure and ground state.", "r²SCAN puts the magnetic metals Cr, Fe and Co too low in energy beside many of their compounds, so one that has been made can seem unstable, most of all where that element is among its competing phases.", "r²SCAN can give a metal moments that are too large, or that the real one lacks, and can choose the wrong order."], "caution": "The crystal's structure or ground state is in some doubt; see the notes after the results.", "values": {"mean_charges_e": {"Ti": 1.29, "Fe": -1.19, "Au": -1.39}, "mean_basin_volumes_Å3": {"Ti": 10.5, "Fe": 17.1, "Au": 23.1}}, "structure": {"cell": {"a": 3.074, "c": 6.486}, "sites": [["Ti", "2g", 0, 0, 0.2202], ["Fe", "1c", 0.5, 0.5, 0], ["Au", "1d", 0.5, 0.5, 0.5]], "relaxed_in": "r²SCAN", "starting_structure": "a calculated one from the Alexandria database"}, "ground_state": {"method": "r²SCAN", "program": "our DFT code", "energy_above_hull_meV_per_atom": 33, "magnetic_order": "antiferromagnetic"}, "notes_on_the_results": {"notes": ["The remaining notes are on the crystal's structure and ground state.", "Against the structure on which the magnetic orders were first compared, the lowest one's relaxation strains the crystal by up to 2.0%."]}, "run_times": {"this_property": ["Our DFT code, r²SCAN single point with Bader charges (8 atoms, 1,734 k-points, spin-polarised): 34 s on 16 vCPUs (AMD EPYC)."]}}